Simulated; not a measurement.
{"material": "AlN with Be on 12.5% of the cation sites and compensating vacancies on 4.17% of the N sites, stress-free", "series": ["AlN with 6 X on cation sites and 2 anion vacancies, in a cell of 48 formula units, stress-free: the element X changes", "AlN with 3n Be on cation sites and n anion vacancies, in a cell of 48 formula units, stress-free: the number n changes", "Wurtzites with 6 Be on cation sites and 2 anion vacancies, in a cell of 48 formula units, stress-free: the host changes"], "method": "Plane-wave PAW DFT in our DFT code, with static nuclei, in a neutral periodic cell of 48 formula units, Al42Be6N46. Structures were searched with the learned potential PET-MAD, which also proposed the steps, and relaxed on r²SCAN+rVV10's forces at the k-point (¼, ¼, ¼). Values in r²SCAN, PBEsol and LDA are each relaxed again in that functional, on its own lattice, and HSE06's are single points on the r²SCAN+rVV10 structures. Energies, gaps and charges are taken on four k-points that include Γ, after a search for lower electronic states, which also tries spin in the main method, and in the others if the gap is narrow. A gap is between the last filled and the first empty level there, a defect's included. The smooth cutoff is centred at 570 eV, or 510 eV in HSE06. The cell's size and c/a are free, and it keeps its hexagonal shape. The cations are in one fixed quasi-random arrangement. Coordinations are Hoppe's effective ones, with their weighted bond lengths. The dopants' and vacancies' sites aren't searched again in the reversed state, so it can differ in energy.", "known_errors": ["The checks against measurements give mean differences, for r²SCAN+rVV10 unless another method is named. Our marks were set beforehand. A value's is in brackets, and changes between compositions or stresses have to be within 50% of their size, with 80% going the right way.", "The polarisation, against the remanent one of AlScN, AlBN, AlYN, AlGdN, GaScN and ZnMgO films: 7% off on 15 values (mark 10%); the changes are 37% off; 6 of 6 go the right way. This met our marks.", "The steepest slope of a uniform reversal's energy against its polarisation, in stress-free cells, against alloy films' coercive fields: 4.0 times as large on 9 values (mark 50%). This missed our marks. In clamped AlScN it's 6 times. Films switch by nuclei and moving walls.", "That slope's relative changes, against those of coercive fields: the changes are 39% off; 12 of 14 go the right way. This met our marks.", "Barriers have no measured values. Other dopants weren't checked, nor the effects of vacancies.", "VASP's r²SCAN+rVV10 differs by 1% on 6 barriers (of 228 meV per formula unit on average).", "In undoped crystals, on 24 barriers (of 409 meV per formula unit on average), the differences from the RPA are 3% for r²SCAN+rVV10, 4% for r²SCAN, 8% for PBEsol, 4% for LDA and 2% for HSE06.", "The free path is searched twice, the second time harder, and the lower sound one is kept. ", "Our DFT code warns that the Berry phases' mesh is coarse, but 2×2×4 k-points changed 7 polarisations by 0.2% at most.", "Another quasi-random arrangement of the dopants changed 12 uniform barriers by 4% on average, and 19 meV per formula unit at most."], "starting_state": {"r²SCAN+rVV10": {"a_A": 3.09, "c_A": 4.937, "c_over_a": 1.598, "mean_u": 0.3835, "least_and_most_buckling_of_a_column_A": [0.1, 0.74], "volume_per_cation_site_A3": 20.41, "by_element": {"Al": {"coordination": 3.9, "bond_A": 1.882, "bader_charge_e": 2.5}, "Be": {"coordination": 3.1, "bond_A": 1.712, "bader_charge_e": 1.72}, "N": {"coordination": 3.9, "bond_A": 1.857, "bader_charge_e": -2.5}}}, "gap_eV": {"r²SCAN+rVV10": 2.43, "HSE06": 3.28}}, "uniform_reversal": {"by the layered hexagonal structure": {"motion": "Each buckled layer flattens, and buckles the other way.", "no_band_to_a_reversed_state": "In r²SCAN+rVV10 the reversed state had 1 of its 24 columns turn back. It ended with a mean buckling of 0.55 Å the reversed way, 0 columns flat, and its atoms 0.11 Å rms sideways from their sites."}}, "run_times": ["one route's r²SCAN+rVV10 relaxations and elastic bands in our DFT code, with starts and steps from PET-MAD (94 atoms): 268 s on 8 vCPUs (Intel Xeon).", "r²SCAN+rVV10 single points in our DFT code, with a search for lower electronic states and Bader charges (94 atoms): 371 s on 8 vCPUs (Intel Xeon).", "the phases, bands and saddle relaxed again in r²SCAN, in our DFT code, with steps from PET-MAD (94 atoms): 184 s on 8 vCPUs (Intel Xeon).", "r²SCAN single points in our DFT code, with a search for lower electronic states (94 atoms): 134 s on 8 vCPUs (Intel Xeon).", "the phases, bands and saddle relaxed again in PBEsol, in our DFT code, with steps from PET-MAD (94 atoms): 184 s on 8 vCPUs (Intel Xeon).", "PBEsol single points in our DFT code, with a search for lower electronic states (94 atoms): 55 s on 8 vCPUs (Intel Xeon).", "the phases, bands and saddle relaxed again in LDA, in our DFT code, with steps from PET-MAD (94 atoms): 180 s on 8 vCPUs (Intel Xeon).", "LDA single points in our DFT code, with a search for lower electronic states (94 atoms): 41 s on 8 vCPUs (Intel Xeon).", "HSE06 single points in our DFT code, with a search for lower electronic states (94 atoms): 357 s on 16 vCPUs (Intel Xeon)."]}